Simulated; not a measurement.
{"formula": "C32H22Cl2N2O4Pd", "space_group": "P-1", "property": "orbital make-up of the electronic states", "method": {"name": "r²SCAN+rVV10, with Löwdin's projections of the states", "program": "our DFT code", "known_error": "In our tests on 61 crystals, our DFT code and VASP agreed within 0.05 eV on a centre and 1 point on a share nine times in ten, but another choice of orbitals often changes a share by 10 to 60% of itself, and typically moves a centre by 0.1 eV, or by 0.3 for an early metal's d and 0.7 for a metal's p."}, "notes": ["Our DFT code projects the states on free atoms' orbitals, made orthogonal by Löwdin's method, and our own script averages over energy, so counts and shares are approximate.", "A shell's centre is the mean energy of the middle 80% of its filled states, over all its element's atoms, and its marks are the means around their 10% and 90% points. Its count includes its share of the bonds, so a formally empty shell has one too.", "Energies are from the valence-band top, and states are counted down to −12 eV. A shell may have gaps between its marks, so its centre is a mean and needn't be a level. Weight in a distant band can pull a mark far out, and the centre too.", "The shares of the highest filled and the lowest empty state are means over any states that are degenerate with them. Those within 0.3 eV can differ, since a flatter band nearby can outweigh that state.", "The rest of the states lies in shells that aren't named, such as most elements' outer s, or in no orbital, as between the atoms. Most metals' empty p shells aren't projected on, so their neighbours' counts and shares take in part of that weight."], "caution": "Some of these results are doubtful; see the notes after them.", "values": {"filled_shells": {"N 2p": {"electrons_per_atom": 3.5, "centre_eV": -5.57, "lower_mark_eV": -10.2, "upper_mark_eV": -2.0}, "H 1s": {"electrons_per_atom": 0.7, "centre_eV": -6.03, "lower_mark_eV": -10.1, "upper_mark_eV": -3.2}, "Pd 4d": {"electrons_per_atom": 8.7, "centre_eV": -1.6, "lower_mark_eV": -4.6, "upper_mark_eV": -0.1}, "C 2p": {"electrons_per_atom": 2.7, "centre_eV": -5.06, "lower_mark_eV": -9.6, "upper_mark_eV": -1.3}, "O 2p": {"electrons_per_atom": 4.5, "centre_eV": -4.79, "lower_mark_eV": -8.9, "upper_mark_eV": -1.9}, "Cl 3p": {"electrons_per_atom": 5.6, "centre_eV": -1.63, "lower_mark_eV": -3.7, "upper_mark_eV": -0.2}}, "shares_within_0.3_eV_of_the_valence_band_top_percent": {"Pd 4d": 51, "Cl 3p": 29, "C 2p": 14, "N 2p": 1, "the rest": 4}, "shares_within_0.3_eV_of_the_conduction_band_bottom_percent": {"C 2p": 68, "N 2p": 16, "O 2p": 8, "Pd 4d": 3, "Cl 3p": 1, "the rest": 4}, "shares_of_the_highest_filled_state_percent": {"Pd 4d": 53, "C 2p": 30, "Cl 3p": 7, "N 2p": 3, "the rest": 7}, "shares_of_the_lowest_empty_state_percent": {"C 2p": 74, "N 2p": 14, "O 2p": 8, "the rest": 4}}, "structure": {"cell": {"a": 7.997, "b": 9.357, "c": 9.986, "alpha": 65.09, "beta": 74.94, "gamma": 77.2}, "sites": [["N", "2i", 0.0186, 0.8439, 0.9024], ["H", "2i", 0.1438, 0.5122, 0.4883], ["H", "2i", 0.2208, 0.8009, 0.5814], ["H", "2i", 0.2088, 0.2127, 0.8462], ["H", "2i", 0.2152, 0.11, 0.5159], ["H", "2i", 0.2337, 0.5338, 0.1284], ["H", "2i", 0.3559, 0.7862, 0.3698], ["H", "2i", 0.3668, 0.8254, 0.943], ["H", "2i", 0.3928, 0.0128, 0.1282], ["H", "2i", 0.4224, 0.4032, 0.7469], ["H", "2i", 0.4297, 0.5682, 0.8847], ["H", "2i", 0.4469, 0.2762, 0.4494], ["Pd", "1a", 0, 0, 0], ["C", "2i", 0.0016, 0.5997, 0.6285], ["C", "2i", 0.006, 0.6787, 0.7296], ["C", "2i", 0.1019, 0.2599, 0.0469], ["C", "2i", 0.1113, 0.3486, 0.1309], ["C", "2i", 0.127, 0.7813, 0.6852], ["C", "2i", 0.1342, 0.8603, 0.7757], ["C", "2i", 0.2174, 0.2804, 0.9088], ["C", "2i", 0.2309, 0.4613, 0.0685], ["C", "2i", 0.2754, 0.958, 0.7336], ["C", "2i", 0.3009, 0.0831, 0.5938], ["C", "2i", 0.3351, 0.3877, 0.8537], ["C", "2i", 0.3397, 0.4804, 0.9324], ["C", "2i", 0.3869, 0.9224, 0.834], ["C", "2i", 0.4321, 0.1762, 0.5567], ["C", "2i", 0.4579, 0.8587, 0.3432], ["C", "2i", 0.479, 0.9869, 0.2055], ["O", "2i", 0.1365, 0.4237, 0.3861], ["O", "2i", 0.1558, 0.5634, 0.5565], ["Cl", "2i", 0.1193, 0.8049, 0.2006]], "relaxed_in": "r²SCAN+rVV10", "starting_structure": "a measured one from the Crystallography Open Database"}, "ground_state": {"method": "r²SCAN+rVV10", "program": "our DFT code", "energy_above_hull_meV_per_atom": 209, "magnetic_order": "none"}, "notes_on_the_results": {"notes": ["What a shell has below the lowest energy that is counted, as in the 2s bands of N, O and F, is left out, so its count can be short. That limit may run through a band here, so the marks and centres of N 2p and H 1s may depend on it.", "The remaining notes are on the crystal's structure and ground state.", "In our tests on crystals of molecules, so narrow a gap in r²SCAN+rVV10 was typically 25 to 40% narrower than HSE06's."]}, "run_times": {"this_property": ["Our DFT code, r²SCAN+rVV10 single point with density of states (63 atoms, 36 k-points, 392-point k-mesh for the density of states): 2.0 min on 16 vCPUs (AMD EPYC)."]}}